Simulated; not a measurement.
{"formula": "YZrAl2", "space_group": "Pmmm", "property": "plasma frequency and Fermi velocity", "method": {"name": "r²SCAN", "program": "The DFT code and BoltzTraP2 26.3.1", "known_error": "In our tests on 28 metals, its plasma frequencies missed the measured ones by 13% in the median and were mostly too high, most of all in the magnets Fe and FeSn, at 1.7 and 2.6 times the measured."}, "notes": ["BoltzTraP2 interpolated the bands from 530 irreducible k-points. The sums over the Fermi surface are at 300 K, without spin–orbit coupling. The plasma frequency is Drude's, unscreened. All electrons are taken to have one mean free path λ, which isn't calculated. Correlations that make electrons heavier are left out.", "These are the figures of the magnetic order that is given, and can change much with that order."], "caution": "The crystal's structure or ground state is in some doubt; see the notes after the results.", "values": {"plasma_frequency_eV": 3.35, "rms_fermi_velocity_1e5_m_per_s": 3.95, "resistivity_times_mean_free_path_1e-16_ohm_m2": 19.0, "lowest_plasma_frequency_eV": 3.15, "highest_plasma_frequency_eV": 3.72, "resistivity_times_mean_free_path_along_best_axis_1e-16_ohm_m2": 14.5, "resistivity_times_mean_free_path_along_worst_axis_1e-16_ohm_m2": 22.7}, "structure": {"cell": {"a": 3.157, "b": 4.129, "c": 6.515}, "sites": [["Y", "1a", 0, 0, 0], ["Zr", "1c", 0, 0, 0.5], ["Al", "2t", 0.5, 0.5, 0.2803]], "relaxed_in": "r²SCAN", "starting_structure": "a calculated one from the Alexandria database"}, "ground_state": {"method": "r²SCAN", "program": "dft", "energy_above_hull_meV_per_atom": 93, "magnetic_order": "antiferromagnetic", "kind_of_order_is_decided_in_this_method": false}, "notes_on_the_results": {"notes": ["The plasma frequency is 3.72 eV along a, 3.16 along c and 3.15 along b, with a root mean square of 3.35. On their own k-mesh, these sums have 0.59 states per eV and atom at the Fermi level.", "The resistivity times λ is 14.5 × 10⁻¹⁶ Ω m² along a, 22.3 along c and 22.7 along b, with a harmonic mean of 19.0.", "The remaining notes are on the crystal's structure and ground state.", "The magnetic order is undecided, since the lowest states are too close to rank with confidence. DFT often gives a metal weak moments that the real one lacks, so this one's may not be real."]}, "run_times": {"this_property": ["r²SCAN single point with band energies, 5 runs (8 atoms, 1,260 k-points, spin-polarised): from 13 s (bands at 224 k-points) to 24 s (bands at 530 k-points) on 16 vCPUs, summing to 93 s.", "BoltzTraP2, band interpolation and Boltzmann transport, 3 runs (8 atoms, 10 bands): from 5 s (84 irreducible k-points) to 7 s (530 irreducible k-points) on 4 vCPUs (Intel Xeon), summing to 18 s.", "Together these used 26 vCPU-minutes."]}}